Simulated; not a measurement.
{"formula": "Rb2OsO3", "space_group": "P6_3/m", "property": "effective masses", "method": {"name": "r²SCAN+rVV10 without spin–orbit coupling or phonons, as the bare bands' conductivity masses, averaged over each edge's carriers at 300 K", "program": "The DFT code and BoltzTraP2 26.3.1"}, "notes": ["A carrier's mass is the harmonic mean over directions.", "The distance to the next band is the least at one k-point, among the states within 0.1 eV of the edge.", "Spin–orbit coupling on its heavy atoms can change the masses markedly.", "The moments are held in their order, which a real crystal may have lost at 300 K. Another order, even of nearly the same energy, can halve or double a heavy mass.", "Values are capped at 50 mₑ. A heavier mass is only rough, and the interpolation's noise can make it far too light.", "The remaining notes are on the crystal's structure and ground state.", "Without a U, the gap in r²SCAN+rVV10 of a compound with moments on an open d shell can be several times too narrow.", "With spin–orbit coupling a gap in r²SCAN+rVV10 is usually too narrow, so it needn't be nearer the real one than the gap without.", "The magnetic orders were compared without spin–orbit coupling, which is strong on Os, and can change which is lowest.", "r²SCAN+rVV10 can choose the wrong magnetic order, or give one to a crystal that really has none."], "caution": "Some of these results are doubtful; see the notes after them.", "values": {"electron_mass_mₑ": "over 50", "electron_masses_by_direction_mₑ": {"in the ab plane": "over 50", "along c": "over 50"}, "electron_density_of_states_mass_mₑ": 39, "effective_density_of_conduction_states_at_300_K_per_cm3": 6.2e+21, "conduction_bottom_at": "A", "distance_to_the_next_conduction_band_of_its_spin_eV": 0.0, "hole_mass_mₑ": "over 50", "hole_masses_by_direction_mₑ": {"in the ab plane": "over 50", "along c": "over 50"}, "hole_density_of_states_mass_mₑ": 48, "effective_density_of_valence_states_at_300_K_per_cm3": 8.4e+21, "valence_top_at": "L", "distance_to_the_next_valence_band_of_its_spin_eV": 0.0}, "structure": {"cell": {"a": 6.592, "c": 7.493}, "sites": [["Rb", "2b", 0, 0, 0], ["Rb", "2c", "1/3", "2/3", 0.25], ["Os", "2d", "2/3", "1/3", 0.25], ["O", "6h", 0.365, 0.1144, 0.25]], "relaxed_in": "r²SCAN+rVV10", "starting_structure": "a calculated one, made by putting other elements into a structure from the Materials Project or the Crystallography Open Database and relaxing it with the learned potential PET-OMat"}, "ground_state": {"method": "r²SCAN+rVV10", "program": "dft", "energy_above_hull_meV_per_atom": 64, "magnetic_order": "antiferromagnetic"}, "notes_on_the_results": {"notes": ["The conduction band comes within 0.02 eV of its bottom at L too.", "Electrons, whose edge lies at A: 89 mₑ in the ab plane and 310 along c, with a harmonic mean of 120. Their band comes within 0.02 eV of that edge at L, where the gap counts as direct. Their density-of-states mass, with all bands and valleys, is 39.4 mₑ. Two bands of one spin meet at the edge, to within 5 meV.", "Holes, whose edge lies at L: 510 mₑ in the ab plane and 7800 along c, with a harmonic mean of 740. Their density-of-states mass, with all bands and valleys, is 48.4 mₑ. At the edge's own wavevector, the next band of its spin lies 0.03 eV lower. Among the states within 0.1 eV of the edge, that vertical distance falls to zero.", "The gap of these bands, 1.92 eV, is well under HSE06's, 3.23, so their edges may be other states than the real ones, or have other shapes."], "on_the_method": {"known_error": "We have no test on magnets or on bands as narrow as its electrons' and holes', whose masses depend strongly on the functional, and whose real carriers often hop as small polarons."}}, "run_times": {"this_property": ["r²SCAN+rVV10 single point with band energies, 5 runs (12 atoms, 180 k-points, spin-polarised): from 10 s (bands at 36 k-points) to 50 s (bands at 320 k-points) on 16 vCPUs, summing to 2.3 min.", "BoltzTraP2, band interpolation and Boltzmann transport (12 atoms, 8 bands, 36 irreducible k-points): 5 s on 4 vCPUs (AMD EPYC).", "Together these used 37 vCPU-minutes."]}}